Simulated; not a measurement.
{"formula": "Nb3Ni3Rh2", "space_group": "Pmmm", "property": "electric field gradients and quadrupole couplings", "method": {"name": "r²SCAN", "program": "our DFT code", "known_error": "In our tests on 74 crystals, 83 quadrupole couplings of various elements lay typically 10% from the measured ones, and within 25% four times in five, though small ones can be far off."}, "notes": ["The gradients are for atoms at rest. Vzz is the tensor's principal value of largest size. A coupling is the size of eQVzz/h, for the isotope's tabulated quadrupole moment Q (Stone, IAEA, INDC(NDS)-0833, 2021). A site's number counts its element's sites in the structure's order."], "caution": "Some of these results are doubtful; see the notes after them.", "structure": {"cell": {"a": 3.768, "b": 3.786, "c": 7.82}, "sites": [["Nb", "1a", 0, 0, 0], ["Nb", "2s", 0.5, 0, 0.2626], ["Ni", "1c", 0, 0, 0.5], ["Ni", "1f", 0.5, 0.5, 0], ["Ni", "1h", 0.5, 0.5, 0.5], ["Rh", "2r", 0, 0.5, 0.2651]], "relaxed_in": "r²SCAN", "starting_structure": "a calculated one from the Alexandria database"}, "values": {"sites": {"Nb1": {"Vzz_1e21_V_per_m2": -1.34, "asymmetry": 0.96, "Vzz_axis": "along c", "isotope": "93Nb", "quadrupole_coupling_size_MHz": 10.4, "highest_NQR_line_MHz": 1.59}, "Nb2": {"Vzz_1e21_V_per_m2": 0.83, "asymmetry": 0.81, "Vzz_axis": "along c", "isotope": "93Nb", "quadrupole_coupling_size_MHz": 6.38, "highest_NQR_line_MHz": 1.0}, "Ni1": {"Vzz_1e21_V_per_m2": 1.7, "asymmetry": 0.7, "isotope": "61Ni", "quadrupole_coupling_size_MHz": 6.67, "highest_NQR_line_MHz": 3.6}, "Ni2": {"Vzz_1e21_V_per_m2": -0.97, "asymmetry": 0.46, "isotope": "61Ni", "quadrupole_coupling_size_MHz": 3.78, "highest_NQR_line_MHz": 1.96}, "Ni3": {"Vzz_1e21_V_per_m2": 2.06, "asymmetry": 0.3, "isotope": "61Ni", "quadrupole_coupling_size_MHz": 8.05, "highest_NQR_line_MHz": 4.09}, "Rh": {"Vzz_1e21_V_per_m2": -5.28, "asymmetry": 0.48}}}, "ground_state": {"method": "r²SCAN", "program": "our DFT code", "energy_above_hull_meV_per_atom": 75, "magnetic_order": "none"}, "notes_on_the_results": {"notes": ["By Löwdin's projections, Nb1's d orbitals hold 4.39 electrons, and dxy + dx²−y² − (dxz + dyz)/2 − dz² is −0.17, with z along the axis of Vzz; Nb2's d orbitals hold 4.31 electrons, and dxy + dx²−y² − (dxz + dyz)/2 − dz² is −0.07, with z along the axis of Vzz. These counts move charge from anions to cations, so they compare only between sites with like neighbours, and to about 0.03 electron. A positive imbalance makes Vzz more positive, but uneven p orbitals, which aren't counted, often outweigh it.", "The gradient at Ni1, Ni2 and Ni3 is less sure than the known error says. In our repeats of gradients over 0.3 × 10²¹ V/m² that passed our other checks, our DFT code's and VASP's sizes differed by over a quarter at 17 of 48 sites of Ni and 12 of 44 of Ir, against 4% of all others.", "At Ni1, Ni2, Ni3 and Rh, a coarser mesh of k-points may change the gradient by up to a quarter, or by 0.04 × 10²¹ V/m² where it is small.", "Where the asymmetry is near 1, Vzz's sign and axis say little."]}, "run_times": {"this_property": ["Our DFT code, r²SCAN single point with electric field gradients, 2 runs (8 atoms): 20 s (1,690 k-points) and 34 s (3,388 k-points) on 16 vCPUs (AMD EPYC).", "Our DFT code, r²SCAN single point (8 atoms, 800 k-points): 77 s on 4 vCPUs (Intel Xeon).", "Together these used 20 vCPU-minutes."]}}